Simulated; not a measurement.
{"formula": "Rb2AcNpSe4", "space_group": "P2/m", "property": "relaxed structure and formation energy", "method": {"name": "r²SCAN+rVV10", "program": "dft", "known_error": "On compounds of Pa to Cm in our tests, with or without rVV10, it missed over 50 measured formation enthalpies by 0.07 to 0.08 eV per atom and 147 volumes by 2.2% on average."}, "notes": ["A learned potential took the relaxation's first steps, and DFT finished it. No distortion of lower symmetry was looked for, except any that an order of spins or orbitals brings, so the crystal may be unstable against one.", "The values with spin–orbit coupling rest on a further run, with no atom moved and the spins started along c. All the others leave it out. With Pa to Cm we haven't tested the coupling's effect on the formation energy against measurement, and it can differ much between functionals and between programs.", "The hull is built from a list of measured and predicted phases of these elements, in the same method. Most of those were relaxed by a learned potential and then loosely by DFT, which in a few left the potential's cell as it was.", "In our tests the cohesive energies of Th to Cm missed by up to 1 eV per atom.", "A label such as Rb1 counts that element's sites, in the structure's order.", "The formation energy is relative to bcc Rb, fcc Ac, α-Np and trigonal Se.", "Our list of phases has no other structure of this formula, so none was compared.", "A partly filled 5f shell has several states in r²SCAN, and a calculation can end in one that is up to 0.1 eV per atom above the lowest, with another gap and another ranking of the magnetic orders.", "The moments on neptunium are the spins alone, without the orbital moment, which opposes the spin and is usually as large or larger. The real moments on neptunium, and their order, may be quite different, or they may vanish.", "Actinium and neptunium have no stable isotopes, so this crystal is radioactive.", "With spin–orbit coupling a gap in r²SCAN+rVV10 is usually too narrow, so it needn't be nearer the real one than the gap without.", "r²SCAN+rVV10 can choose the wrong magnetic order, or give one to a crystal that really has none."], "caution": "Some of these results are doubtful; see the notes after them.", "structure": {"cell": {"a": 7.731, "b": 4.461, "c": 8.296, "beta": 108.05}, "sites": [["Rb", "1a", 0, 0, 0], ["Rb", "1e", 0.5, 0.5, 0], ["Ac", "1f", 0, 0.5, 0.5], ["Np", "1g", 0.5, 0, 0.5], ["Se", "2m", 0.2477, 0, 0.709], ["Se", "2n", 0.2767, 0.5, 0.2975]], "relaxed_in": "r²SCAN+rVV10", "before_relaxation": {"source": "a calculated one from the Alexandria database", "space_group": "P2/m", "cell": {"a": 7.756, "b": 4.474, "c": 8.431, "beta": 107.89}, "sites": [["Rb", "1a", 0, 0, 0], ["Rb", "1e", 0.5, 0.5, 0], ["Ac", "1f", 0, 0.5, 0.5], ["Np", "1g", 0.5, 0, 0.5], ["Se", "2m", 0.2482, 0, 0.7061], ["Se", "2n", 0.2814, 0.5, 0.3027]]}}, "values": {"formation_energy_eV_per_atom": -1.934, "energy_above_hull_meV_per_atom": 9, "cohesive_energy_eV_per_atom": 4.59, "band_gap_eV": 0.97, "gap_is_direct": false, "least_direct_gap_eV": 1.0, "density_g_per_cm3": 5.8, "volume_Å3_per_atom": 34.0, "magnetic_order": "ferromagnetic", "kind_of_order_is_decided_in_this_method": false, "net_moment_μB_per_formula_unit": 4.0, "formation_energy_with_spin_orbit_eV_per_atom": -1.906, "band_gap_with_spin_orbit_eV": 0.84, "dimensions_of_bonding": 3, "is_polar": false, "nearest_neighbours_Å": {"Np–Se": 2.98, "Ac–Se": 3.1, "Rb–Se": 3.42}, "neighbours": {"Rb1": "6 Se at 3.52 Å [RbSe₆ octahedron, angles 79 to 101°]", "Rb2": "6 Se at 3.42 Å [RbSe₆ octahedron, angles 78 to 102°]", "Ac": "6 Se at 3.10 Å [AcSe₆ octahedron, angles 84 to 96°]", "Np": "6 Se (2 at 2.98 and 4 at 3.00 Å) [NpSe₆ octahedron, angles 84 to 96°]", "Se1": "1 Np at 2.98 Å, 2 Ac at 3.10 Å and 3 Rb (2 at 3.42 and 1 at 3.52 Å)", "Se2": "2 Np at 3.00 Å, 1 Ac at 3.10 Å and 3 Rb (1 at 3.42 and 2 at 3.52 Å)"}, "lowest_mixture_of_other_formulas": [{"formula": "RbAcSe2", "space_group": "R-3m", "share_of_atoms": 0.5, "formation_energy_eV_per_atom": -2.092, "structure_is_by_analogy": true}, {"formula": "RbNpSe2", "space_group": "R-3m", "share_of_atoms": 0.5, "formation_energy_eV_per_atom": -1.794, "structure_is_from": "Alexandria"}], "energy_above_that_mixture_meV_per_atom": 9}, "notes_on_the_results": {"notes": ["Through its 6 Se, Ac shares edges with 2 Ac and 4 Np. Through its 6 Se, Np shares edges with 4 Ac and 2 Np. That count leaves out Rb.", "The magnetic order is undecided, since the lowest states are too close to rank with confidence.", "The gap depends on the order: in r²SCAN+rVV10 and on the same k-points, another state, with opposed spins and no net moment, has a gap that is 0.12 eV wider.", "The band gap is indirect, from Γ to the zone-boundary point k = (0.5, 0.5, −0.5). Both edges of the gap belong to the majority spin. The least direct gap within one spin lies at Γ. r²SCAN puts the filled 5f levels of neptunium too high and the empty ones too low, so the real gap may be much wider than r²SCAN's. Here k is in the reciprocal axes of the conventional cell."]}, "run_times": {"relaxation_and_ground_state": ["The learned potential PET-OMat, first guess at the structure, which DFT may not use (8 atoms): 8 s on 4 vCPUs (AMD EPYC).", "r²SCAN+rVV10 single point, 8 runs (8 atoms, spin-polarised): from 47 s (54 k-points, light settings) to 2.1 min (60 k-points, light settings) on 4 vCPUs (Intel Xeon), summing to 8.7 min.", "r²SCAN+rVV10 single point, 11 runs (spin-polarised): from 22 s (16 atoms, 24 k-points, light settings) to 3.5 min (16 atoms, 70 k-points) on 16 vCPUs (Intel Xeon), summing to 13 min.", "r²SCAN+rVV10 relaxation, 2 runs (spin-polarised): 66 s (16 atoms, 18 k-points, 2 steps) and 3.4 min (8 atoms, 72 k-points, 6 steps) on 16 vCPUs (Intel Xeon).", "r²SCAN+rVV10 single point with band energies, 2 runs (8 atoms, 140 k-points, spin-polarised): 57 s (bands at 157 k-points) and 64 s (bands at 30 k-points) on 16 vCPUs (Intel Xeon).", "r²SCAN+rVV10 single point with band energies (8 atoms, 50 k-points, bands at 12 k-points, spin-polarised): 3.0 min on 4 vCPUs (Intel Xeon).", "r²SCAN+rVV10+SOC single point with band energies, 2 runs (8 atoms, 50 k-points): 7.4 min (bands at 12 k-points) and 9.1 min (with a search for the band edges over many further k-points) on 16 vCPUs (Intel Xeon).", "Together these used 10 vCPU-hours."]}}